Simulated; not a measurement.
{"fragment": "SiBr3N(CH3)2", "formula": "SiC2H6NBr3", "face": "TiSi(210)", "about": "Part of a network of reactions for the thermal atomic layer deposition of TiSi on itself. The slab was cut from the crystal at rev-vdW-DF2's lattice (a = 6.520, b = 3.632, c = 4.994 Å), and is 8.2 Å thick, with its lowest 56% of atoms held and Si outermost. In rev-vdW-DF2 it had the lowest surface energy of 38 endings of 9 low-index faces that aren't polar, each in its smallest cell, at chemical potentials midway between those of the film's equilibria with its two neighbouring solids. In rev-vdW-DF2's tests of this slab with Cl, CO and an adatom, a finer k-mesh than the energies' moved an energy of adsorption by up to 0.005 eV (0.3%), a wider cell (where the site was the same) by 0.006 eV (0.4%), and more held layers by 0.03 eV (1.6%), where the percentages are of those energies' mean size.", "method": "Plane-wave PAW DFT. rev-vdW-DF2 made the structures and vibrations, from starts that learned potentials proposed, and r²SCAN+rVV10, optB88-vdW and RPBE are single points on those structures. optB88-vdW is close kin to rev-vdW-DF2, so their agreement shows little, and RPBE has no dispersion, so it binds large fragments too weakly. A star marks what is adsorbed. Each fragment is alone in its cell on a clean face, where a film that grows is crowded and rough. Energies are electronic, with no zero-point energy unless they say so. The slab is Ti32Si32, with its lowest 36 atoms held, in a cell of 0.97 nm² by 27.5 Å, with a dipole correction. Its k-mesh is 2×2 shifted for structures and 3×3 shifted for energies, which are extrapolated from a Gaussian smearing of 0.2 eV. Each energy had a search for lower electronic states. rev-vdW-DF2's also tested for a magnet, and the other methods have spin only where it found one. Free molecules and solids were relaxed in rev-vdW-DF2 too, in cells and meshes of their own, and each method has one cutoff for them and the slab. Atoms count as bonded within 1.22 times the sum of their covalent radii plus 0.1 Å, and hollows of different stacking aren't told apart. Wavenumbers are with the slab held still, so by the reduced mass the stretch of a bond to one of its atoms is too low, by up to about half where that atom is much the lighter.", "search": "The learned potential PET-MAD relaxed 112 starts, which were made by bringing the free molecule down onto the face, so a form that lies behind a barrier isn't among them. It then tried 96 changes to the lowest. Another learned potential relaxed 144 more starts. DFT relaxed 5 of the proposed structures.", "known_errors": ["Against 9 binding energies of H, O and small molecules on Ru, Rh and Ir, derived from measurements, the mean absolute error was 0.33 eV (29% of the mean size) in rev-vdW-DF2, 0.49 (43%) in r²SCAN+rVV10, 0.33 (29%) in optB88-vdW and 0.29 (25%) in RPBE. In rev-vdW-DF2, all of them were too strong. RPBE's error is mostly that of NH₃ and two alkanes, which it binds too weakly or not at all. In rev-vdW-DF2, 7 differences between them of over 0.2 eV (0.61 on average) were 25% off, and 100% had the right sign. So rev-vdW-DF2 missed our pass mark (0.2 eV and 25%, with differences under 50% off and 85% right in sign). Trends between faces are barely tested. No measured case had a halogen, a precursor or a large ligand, or was on Mo or a compound.", "A random 75 early fragments were searched again, about three times as hard and from another seed. In rev-vdW-DF2 that found a state over 0.1 eV lower (3% of a mean formation energy) in 6 of them, by at most 0.8 eV. The larger ones among them had had about 50 to 65 starts on PET-MAD, where later ones have 112."], "adsorption_energy_eV": {"reaction": "SiBr3N(CH3)2(g) → SiBr3N(CH3)2*", "rev-vdW-DF2": -1.03, "r²SCAN+rVV10": -1.04, "optB88-vdW": -1.15, "RPBE": 0.22, "range": "1.37 eV, 159% of their mean size (0.12 eV without RPBE)", "signs": "differ, but only by RPBE's"}, "formation_energy_eV": {"reaction": "2 CH4(g) + NH3(g) + SiH4(g) + 3 HBr(g) → SiBr3N(CH3)2* + 6 H2(g)", "rev-vdW-DF2": -1.98, "r²SCAN+rVV10": -1.89, "optB88-vdW": -2.23, "RPBE": 0.15, "range": "2.38 eV, 152% of their mean size (0.34 eV without RPBE)", "signs": "differ, but only by RPBE's"}, "desorption": {"about": "Whole, by detailed balance with an ideal gas, assuming that every collision sticks with no barrier, on 15 sites a nm². It may react sooner. The adsorbate's atoms vibrate harmonically on a rigid slab, with imaginary modes and those under 50 cm⁻¹ raised to that, which understates the entropy of what is loosely bound.", "°C": [200, 300, 400], "rev-vdW-DF2_zero_point_change_on_adsorbing_eV": -0.0, "free_energy_of_adsorption_at_10_Pa_eV": {"rev-vdW-DF2": [0.36, 0.64, 0.92], "r²SCAN+rVV10": [0.35, 0.63, 0.91], "optB88-vdW": [0.24, 0.52, 0.79]}, "log10_rate_constant_per_s": {"rev-vdW-DF2": [7.5, 9.3, 10.5], "r²SCAN+rVV10": [7.4, 9.2, 10.4], "optB88-vdW": [6.2, 8.2, 9.5], "range": [1.3, 1.1, 1.0]}, "unbound_at_this_structure_or_too_weakly_bound_for_a_rate_in": ["RPBE"]}, "in_rev-vdW-DF2": {"bonded": "Br to 1 Ti", "bonds_to_the_slab_Å": {"Br12–Ti(s)": [2.76]}, "own_bonds_Å": {"C1–N5": 1.45, "N5–C6": 1.46, "N5–Si10": 1.7, "Si10–Br11": 2.22, "Si10–Br12": 2.3, "Si10–Br13": 2.24}, "bader_charge_e": -0.1, "bader_charges_e": {"C1": 0.35, "N5": -1.49, "C6": 0.33, "Si10": 2.61, "Br11": -0.66, "Br12": -0.65, "Br13": -0.65}, "work_function_eV": {"clean": 4.59, "with_it": 4.09}, "d_band_centre_of_the_bonded_atoms_when_clean_eV": 0.99, "largest_move_of_a_slab_atom_Å": 0.1, "wavenumbers_cm-1": "17 22 29 37 48 54 79 96 117 127 134 145 172 204 240 273 287 390 422 482 688 977 1049 1061 1108 1148 1278 1378 1402 1416 1424 1434 1456 2796 2878 2922 2939 3019 3040", "poses_and_their_eV_above_it_on_the_structures_mesh": [["Br to 1 Ti", 0.0], ["Br to 1 Ti", 0.02], ["Br to 1 Ti (×2)", 0.09], ["no bond to the slab", 0.2]], "structure_Å": "C1 0.00 0.00 3.06; H2 0.57 -0.34 2.17; H3 0.66 -0.14 3.93; H4 -0.22 1.07 2.93; N5 -1.22 -0.78 3.19; C6 -0.97 -2.22 3.24; H7 -0.32 -2.48 4.09; H8 -0.48 -2.55 2.30; H9 -1.91 -2.78 3.33; Si10 -2.76 -0.16 3.53; Br11 -2.95 1.96 2.93; Br12 -4.36 -1.38 2.42; Br13 -3.35 -0.40 5.67; Ti(s) -4.03 -1.31 -0.32"}, "run_times": ["a search for a fragment's poses with the learned potential PET-MAD (77 atoms): 836 s on 16 vCPUs (Intel Xeon).", "relaxations with a learned potential, and not DFT (77 atoms): 24 s on one shared H100.", "rev-vdW-DF2 relaxation of a slab, 6 runs (64 to 77 atoms): 52 to 203 s each on 16 vCPUs (AMD EPYC, Intel Xeon).", "rev-vdW-DF2 single point on a slab, with a search for lower electronic states, 3 runs (64 to 77 atoms): 33 to 312 s each on 16 vCPUs (AMD EPYC, Intel Xeon).", "r²SCAN+rVV10 single point on a slab, with a search for lower electronic states, 2 runs (64 to 77 atoms): 89 to 104 s each on 16 vCPUs (AMD EPYC).", "optB88-vdW single point on a slab, with a search for lower electronic states, 2 runs (64 to 77 atoms): 43 to 51 s each on 16 vCPUs (AMD EPYC, Intel Xeon).", "RPBE single point on a slab, with a search for lower electronic states, 2 runs (64 to 77 atoms): 33 to 142 s each on 16 vCPUs (AMD EPYC, Intel Xeon).", "rev-vdW-DF2 force constants of an adsorbate by finite differences in the DFT code, 3 runs (77 atoms): 263 to 618 s each on 16 vCPUs (AMD EPYC, Intel Xeon)."]}